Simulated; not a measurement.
{"formula": "Ti2AgZn", "space_group": "P4mm", "property": "plasma frequency and Fermi velocity", "method": {"name": "r²SCAN", "program": "The DFT code and BoltzTraP2 26.3.1", "known_error": "In our tests on 28 metals, its plasma frequencies missed the measured ones by 13% in the median and were mostly too high, most of all in the magnets Fe and FeSn, at 1.7 and 2.6 times the measured."}, "notes": ["BoltzTraP2 interpolated the bands from 288 irreducible k-points. The sums over the Fermi surface are at 300 K, without spin–orbit coupling. The plasma frequency is Drude's, unscreened. All electrons are taken to have one mean free path λ, which isn't calculated. Correlations that make electrons heavier are left out."], "structure": {"cell": {"a": 2.909, "c": 7.702}, "sites": [["Ti", "1a", 0, 0, 0], ["Ti", "1b", 0.5, 0.5, 0.2503], ["Ag", "1a", 0, 0, 0.5206], ["Zn", "1b", 0.5, 0.5, 0.7524]], "relaxed_in": "r²SCAN", "starting_structure": "a calculated one from the Alexandria database"}, "values": {"plasma_frequency_eV": 3.61, "rms_fermi_velocity_1e5_m_per_s": 4.01, "resistivity_times_mean_free_path_1e-16_ohm_m2": 16.5, "lowest_plasma_frequency_eV": 3.48, "highest_plasma_frequency_eV": 3.86, "resistivity_times_mean_free_path_along_best_axis_1e-16_ohm_m2": 15.7, "resistivity_times_mean_free_path_along_worst_axis_1e-16_ohm_m2": 17.0}, "ground_state": {"method": "r²SCAN", "program": "dft", "energy_above_hull_meV_per_atom": 53, "magnetic_order": "none"}, "notes_on_the_results": {"notes": ["The plasma frequency is 3.48 eV in the ab plane and 3.86 along c, with a root mean square of 3.61. On their own k-mesh, these sums have 0.51 states per eV and atom at the Fermi level.", "The resistivity times λ is 17.0 × 10⁻¹⁶ Ω m² in the ab plane and 15.7 along c, with a harmonic mean of 16.5."]}, "run_times": {"this_property": ["r²SCAN single point with band energies, 3 runs (4 atoms, 726 k-points): from 12 s (bands at 115 k-points) to 20 s (bands at 320 k-points) on 4 vCPUs (AMD EPYC), summing to 46 s.", "BoltzTraP2, band interpolation and Boltzmann transport, 2 runs (4 atoms, 4 bands): 5 s (115 irreducible k-points) and 5 s (288 irreducible k-points) on 4 vCPUs (AMD EPYC).", "Together these used 3.7 vCPU-minutes."]}}